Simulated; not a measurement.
{"formula": "CaYGa2", "space_group": "P4/mmm", "property": "optical response and colour of a metal", "method": {"name": "r²SCAN", "program": "dft", "known_error": "In our tests on 21 metals, its reflectance near 633 nm missed the measured one by 4 percentage points in the median, but by 19 to 28 in copper, TiN and AuAl₂, and in an earlier test by 38 in VN."}, "notes": ["The spectrum is that of independent particles, without local fields or spin–orbit coupling. The free electrons' damping isn't calculated, but taken as 0.1 eV. The transitions between bands are smeared by 0.1 eV, and their lifetimes, which would smooth peaks and dips, are left out.", "A reflectance is a flat surface's at normal incidence, and the colour is that of its mirror reflection in daylight. They and ε are means over polarisations. The film is free-standing and has that mean ε, and the sunlight is AM1.5G. The sphere is far smaller than the wavelength, and a value for a range is a mean over photon energy.", "The lowest plasmon is taken as the first energy at which ε₁ rises through zero with an ε₂ under 2, or under 5 if that zero is sharp. The strongest peak of energy loss can lie far higher. Over 8 eV ε₁ often grazes zero, so the plasmon can be many eV wide, and another zero could have counted. Its energy hasn't been tested against measurement."], "values": {"unscreened_plasma_energy_of_free_electrons_eV": 5.0, "least_unscreened_plasma_energy_over_polarisations_eV": 4.81, "polarisation_of_plasmon_and_onset": "along c", "lowest_plasmon_eV": 11.59, "interband_onset_eV": null, "reflectance_percent": {"450 nm": 66, "550 nm": 62, "633 nm": 58, "650 nm": 57}, "permittivity_at_633_nm": {"ε1": 2.3, "ε2": 29}, "interband_ε2": {"0.5 eV": 16, "0.75 eV": 23, "1 eV": 20, "1.25 eV": 20, "1.5 eV": 19, "2 eV": 29, "3 eV": 10, "5 eV": 4.0}, "colour_CIELAB": {"L*": 83, "a*": -1, "b*": -4, "C*": 4}, "sunlight_absorbed_by_an_opaque_piece_percent": 40, "daylight_through_a_10_nm_film_percent": 16, "width_of_hyperbolic_range_eV": 0.0, "absorption_of_a_small_sphere_in_water_um2_per_um3": {"400 to 700 nm": 13, "700 to 1350 nm": 6.0}, "mean_interband_ε2_from_800_to_2500_nm": 20}, "structure": {"cell": {"a": 3.592, "c": 7.267}, "sites": [["Ca", "1a", 0, 0, 0], ["Y", "1b", 0, 0, 0.5], ["Ga", "2h", 0.5, 0.5, 0.2579]], "relaxed_in": "r²SCAN", "starting_structure": "a calculated one from the Alexandria database"}, "ground_state": {"method": "r²SCAN", "program": "dft", "energy_above_hull_meV_per_atom": 84, "magnetic_order": "none"}, "notes_on_the_results": {"notes": ["The free electrons' plasma energy is 5.00 eV (4.8 across c and 5.4 along c). The plasmon is given for light polarised along c, where the crystal conducts best. That polarisation's ε₁ first rises through zero at 1.47 eV, but with an ε₂ of 16 that is too damped to count as a plasmon. The lowest zero that is sharp, or has little loss, is the plasmon at 11.59 eV.", "Up to 8 eV, the mean ε₂ of the transitions between bands has local peaks of 23 at 0.8 eV, 29 at 2.0 eV and 5.5 at 5.4 eV. For light polarised along c, the ε₂ of the transitions between bands is already over 1 at 0.3 eV, the lowest energy that is looked at, so no onset is given. A clear window, in which it stays under 1 just above the plasmon, is looked for only where the plasmon lies under 5 eV.", "At 633 nm, depending on the polarisation, it reflects 60% across c and 55% along c, a contrast of 5 points.", "Between 0.5 and 5 eV, a small sphere of it in water absorbs with its most prominent peak at 4.96 eV, where its cross-section for each volume is 119 μm² per μm³ and ε is −2.5 + 4.1i. The sphere's plasmon needs ε₁ near −3.5 and a small ε₂.", "From 1.05 eV to 1.46 eV, ε₁ is negative for one polarisation and positive for another. But to count as hyperbolic it has to be larger in size than ε₂ in both, and no such range is 0.05 eV wide. Within that stretch it comes nearest at 1.35 eV, where ε is 5.1 + 22i across c and −3.8 + 16i along c."]}, "run_times": {"this_property": ["r²SCAN single point with independent-particle optics (4 atoms, 576 k-points, 62 bands, k·p interpolation between the k-points): 34 s on 4 vCPUs (Intel Xeon)."]}}